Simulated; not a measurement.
{"fragment": "cyclo[C(CHCH3)CHCHCHCH]", "formula": "C7H8", "covered_by": "N*, 4 in the cell, or 3.9 a nm²", "face": "Ir(111)", "about": "Part of a network of reactions for the thermal atomic layer deposition of Ir on itself. The slab was cut from the crystal at rev-vdW-DF2's lattice (a = 3.859 Å), and is 11.1 Å thick, with its lowest 67% of atoms held. In rev-vdW-DF2's tests of this slab with Cl, CO and an adatom, a finer k-mesh than the energies' moved an energy of adsorption by up to 0.02 eV (1.0%), a wider cell (where the site was the same) by 0.05 eV (2.3%), and more held layers by 0.06 eV (2.9%), where the percentages are of those energies' mean size.", "method": "Plane-wave PAW DFT in our DFT code. rev-vdW-DF2 made the structures and vibrations, from starts that learned potentials proposed, and r²SCAN+rVV10, optB88-vdW and RPBE are single points on those structures. optB88-vdW is close kin to rev-vdW-DF2, so their agreement shows little. RPBE has no dispersion, so it binds large fragments too weakly, to the slab and to each other. A star marks what is adsorbed. Energies are electronic, with no zero-point energy unless they say so. PET-MAD ran with D3 dispersion. The slab is Ir96, with its lowest 64 atoms held, in a cell of 1.03 nm² by 27.5 Å, with a dipole correction. Its k-mesh is 2×2 shifted for structures and 3×3 shifted for energies, which are extrapolated from a Gaussian smearing of 0.2 eV. Each energy had a search for lower electronic states. rev-vdW-DF2's also tested for a magnet, and the other methods have spin only where it found one. In a bond or a structure the slab's atoms are marked (s) and the layer's (l), and z is from the slab's highest atom under the layer alone. Atoms count as bonded within 1.22 times the sum of their covalent radii plus 0.1 Å, and hollows of different stacking aren't told apart. Wavenumbers are with the slab held still, so by the reduced mass the stretch of a bond to one of its atoms is too low, by up to about half where that atom is much the lighter. The layer is held still too, so the stretch of a heavy atom's bond to one of its light atoms can be several times too low. The layer's copies are spectators, and whatever the equation names is added to them. Every structure has that same count, which stay whole on the slab but are arranged anew, and its energy is taken against the layer alone, as its own search arranged it, which needn't be the lowest way. What is added can squeeze the spectators into the rest of a small cell, which can cost more than on a wide face at this coverage. Only a metal atom that is added, bare or in a complex, may bond to spectators, and not if one of its ligands is their like. Any other bond to one counts as another species, and so as another step. Whether such a layer would form, or last at a process's temperature, isn't tested here.", "the_layer_alone_in_rev-vdW-DF2": {"copies_by_their_bonds": {"N to 3 Ir": 4}}, "known_errors": ["Against 9 binding energies of H, O and small molecules on Ru, Rh and Ir, derived from measurements, the mean absolute error was 0.33 eV (29% of the mean size) in rev-vdW-DF2, 0.49 (43%) in r²SCAN+rVV10, 0.33 (29%) in optB88-vdW and 0.29 (25%) in RPBE. In rev-vdW-DF2, all of them were too strong. RPBE's error is mostly that of NH₃ and two alkanes, which it binds too weakly or not at all. In rev-vdW-DF2, 7 differences between them of over 0.2 eV (0.61 on average) were 25% off, and 100% had the right sign. So rev-vdW-DF2 missed our pass mark (0.2 eV and 25%, with differences under 50% off and 85% right in sign). Trends between faces are barely tested. No measured case had a halogen, a precursor or a large ligand, or was on Mo or a compound.", "That check is of clean faces. Among spectators only two values were checked, water's binding among O on Ru and CO's barrier to burning among O on Rh (with 0.44 of a layer, against the measured 0.5), and the mean absolute error was 0.18 eV (20% of the mean size) in rev-vdW-DF2, 0.33 (37%) in r²SCAN+rVV10, 0.18 (21%) in optB88-vdW and 0.27 (30%) in RPBE. These are too few for a pass.", "A lower arrangement may exist. A fragment that is no step's reactant has seldom had such a start.", "Of 161 random states and tops on covered faces, a search twice as long from another seed found one lower by over 0.1 eV for 29 (18%), by 1.12 eV at most, and only a higher one for 25. It found one for 1 of the 2 that had none.", "In 14 random cases with no spin in the narrower cells, VASP's r²SCAN+rVV10 gave the saddles' heights over their two ends within 0.008 eV of this program's on average (1.0% of their mean size), and 0.04 eV at worst."], "search": "The learned potential PET-MAD relaxed 72 starts, and then 32 changes to the lowest. Some were set aside, as it broke up (3 starts). Another learned potential relaxed the lowest again. DFT relaxed 4 of the proposed structures.", "reaction": "cyclo[C(CHCH3)CHCHCHCH](g) → cyclo[C(CHCH3)CHCHCHCH]*", "its_energy_eV": {"covered": {"rev-vdW-DF2": -3.12, "r²SCAN+rVV10": -3.66, "optB88-vdW": -2.94, "RPBE": -1.02, "range": "2.64 eV, 98% of their mean size (0.72 eV without RPBE)", "signs": "agree"}, "clean": {"rev-vdW-DF2": -3.68, "r²SCAN+rVV10": -4.26, "optB88-vdW": -3.48, "RPBE": -1.67}}, "rise_from_the_clean_face_eV": {"rev-vdW-DF2": 0.56, "r²SCAN+rVV10": 0.6, "optB88-vdW": 0.54, "RPBE": 0.65, "range": "0.11 eV, 19% of their mean size (0.06 eV without RPBE)", "signs": "agree"}, "in_rev-vdW-DF2": {"bonded": "C to 1 Ir (×5)", "bonded_on_the_clean_face": "C to 1 Ir (×5)", "bonds_to_the_slab_Å": {"C5–Ir(s)": [2.18], "C8–Ir(s)": [2.15], "C10–Ir(s)": [2.25], "C12–Ir(s)": [2.24], "C14–Ir(s)": [2.14]}, "own_bonds_Å": {"C1–C5": 1.52, "C5–C7": 1.46, "C7–C8": 1.46, "C8–C10": 1.49, "C10–C12": 1.43, "C7–C14": 1.47, "C12–C14": 1.49}, "bader_charge_e": -0.05, "bader_charges_e": {"C1": 0.03, "C5": -0.06, "C7": -0.05, "C8": -0.1, "C10": -0.08, "C12": -0.08, "C14": -0.1}, "work_function_eV": {"the_layer_alone": 5.93, "with_it": 4.7}, "wavenumbers_cm-1": "96 131 144 219 230 271 326 344 396 462 478 599 616 660 755 814 834 845 885 909 918 943 957 964 1024 1045 1053 1146 1187 1251 1279 1316 1353 1355 1384 1417 1428 2889 2937 2987 3018 3055 3072 3093 3106", "to_the_nearest_spectators_Å": ["H6–N(l) 2.62", "H2–N(l) 3.06", "H9–N(l) 3.66"], "structure_Å": "C1 0.00 0.00 2.95; H2 -0.98 0.49 2.90; H3 0.25 -0.18 4.01; H4 0.74 0.71 2.54; C5 -0.01 -1.31 2.19; H6 -0.84 -1.97 2.50; C7 1.25 -2.03 2.09; C8 2.59 -1.44 2.06; H9 2.79 -0.49 2.57; C10 3.56 -2.56 2.16; H11 4.56 -2.43 2.60; C12 2.84 -3.80 2.16; H13 3.21 -4.72 2.61; C14 1.38 -3.49 2.05; H15 0.66 -4.12 2.58; Ir(s) -0.29 -1.14 0.03; Ir(s) 2.43 -1.12 -0.05; Ir(s) 3.72 -3.50 0.12; Ir(s) 1.01 -3.60 -0.05; N(l) -2.95 -2.70 1.15; N(l) -2.95 2.02 1.13; N(l) 5.02 2.04 1.15"}, "run_times": ["a search for a fragment's layers with the learned potential PET-MAD (116 atoms): 1,474 s on 16 vCPUs (AMD EPYC).", "anneals by molecular dynamics, and relaxations with a learned potential, and not DFT (100 atoms): 90 s on one shared H100.", "relaxations with a learned potential, and not DFT, 2 runs (100 to 115 atoms): 1 s each on one shared H100.", "rev-vdW-DF2 relaxation of a slab in our DFT code, 8 runs (100 to 115 atoms): 60 to 167 s each on 16 vCPUs (AMD EPYC, Intel Xeon).", "rev-vdW-DF2 single point on a slab in our DFT code, with a search for lower electronic states, 3 runs (100 to 115 atoms): 98 to 590 s each on 16 vCPUs (AMD EPYC, Intel Xeon).", "a search for a fragment's poses with the learned potential PET-MAD (111 atoms): 882 s on 16 vCPUs (AMD EPYC).", "a search for a fragment's poses among spectators with the learned potential PET-MAD (115 atoms): 449 s on 16 vCPUs (AMD EPYC).", "r²SCAN+rVV10 single point on a slab in our DFT code, with a search for lower electronic states, 2 runs (100 to 115 atoms): 194 to 538 s each on 16 vCPUs (AMD EPYC, Intel Xeon).", "optB88-vdW single point on a slab in our DFT code, with a search for lower electronic states, 2 runs (100 to 115 atoms): 56 to 322 s each on 16 vCPUs (AMD EPYC, Intel Xeon).", "RPBE single point on a slab in our DFT code, with a search for lower electronic states, 2 runs (100 to 115 atoms): 61 to 75 s each on 16 vCPUs (AMD EPYC).", "rev-vdW-DF2 force constants of an adsorbate by finite differences in our DFT code, 3 runs (115 atoms): 693 to 1,997 s each on 16 vCPUs (AMD EPYC, Intel Xeon)."]}